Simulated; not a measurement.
{"formula": "TiWO4", "space_group": "Cmmm", "property": "band gap and magnetic moments under pressure", "method": {"name": "r²SCAN+U (U = 1.4 eV on Ti and 3 eV on W), from cells of slightly less and more volume with the shape and atoms relaxed, at 0 K", "program": "dft", "known_error": "In our tests of r²SCAN on nine mostly stiff crystals without moments, the gap's dE/d ln V was on average 1.0 eV from the measured one and its dE/dP 7 meV per GPa, though a soft crystal's error per GPa can be many times that, and those tests say nothing of a magnet's slopes."}, "notes": ["The slopes leave out spin–orbit coupling, which can change them.", "The remaining notes are on the crystal's structure and ground state.", "The gap in r²SCAN+U may be too narrow, but a U on Mo or W can also open a gap in a crystal that is really a metal.", "The magnetic orders were compared without spin–orbit coupling, which is strong on W, and can change which is lowest.", "r²SCAN+U can choose the wrong magnetic order, or give one to a crystal that really has none."], "caution": "Some of these results are doubtful; see the notes after them.", "structure": {"cell": {"a": 6.565, "b": 6.678, "c": 3.023}, "sites": [["Ti", "2a", 0, 0, 0], ["W", "2c", 0.5, 0, 0.5], ["O", "4h", 0.195, 0, 0.5], ["O", "4i", 0, 0.2913, 0]], "relaxed_in": "r²SCAN+U (U = 1.4 eV on Ti and 3 eV on W)", "starting_structure": "a calculated one from the Alexandria database"}, "values": {"gap_slope_with_pressure_meV_per_GPa": -5.2, "gap_slope_with_log_volume_eV": 1.33, "least_direct_gap_slope_with_log_volume_eV": 1.0, "log_moment_slope_with_log_volume": 0.51, "hydrostatic_bulk_modulus_GPa": 254}, "ground_state": {"method": "r²SCAN+U", "program": "dft", "energy_above_hull_meV_per_atom": 19, "band_gap_eV": 0.66, "band_gap_with_spin_orbit_eV": 0.67, "magnetic_order": "antiferromagnetic"}, "notes_on_the_results": {"notes": ["With 2% less and more volume (steps of 0.02 in ln V), and the shape and atoms relaxed, in the same magnetic order, the pressure changes by +5.30 and −4.85 GPa, which is a bulk modulus of 254 GPa. Each 1% of volume changes a by 0.33%, b by 0.31% and c by 0.35%.", "The r²SCAN+U gap changes by −27 meV when squeezed and by +26 meV when stretched, so dE/d ln V is 1.33 eV and dE/dP is −5.2 meV per GPa.", "The least direct gap changes by −20 meV when squeezed and by +19 meV when stretched, so its dE/d ln V is 1.00 eV and its dE/dP is −3.9 meV per GPa.", "The integral of the spin density's size, which is 0.31 μB per atom, changes by −1.03% when squeezed and by +0.99% when stretched, so d ln m/d ln V is 0.51.", "Its elastic constants didn't settle whether the structure is mechanically stable, and these results are for it with its symmetry kept.", "A slope of under 1 eV in the volume is within the method's error, so even its sign is unsure.", "The remaining notes are on the crystal's structure and ground state.", "Another structure of this formula, one from the Materials Project in space group P2/m, lies 6 meV per atom below the crystal.", "In rougher runs, whose k-points may differ, another magnetic order has nearly the lowest one's energy, and a gap in r²SCAN+U that is about 0.4 eV narrower.", "Against the structure on which the magnetic orders were first compared, the lowest one's relaxation strains the crystal by up to 2.9% and shifts atoms by up to 0.04 Å.", "A U works against bonds between atoms of Mo or W, and favours moments in their place: in our tests with r²SCAN, it removed the pairs of MoO₂'s measured structure, and took the real La₂Mo₂O₇ from 9 to 67 meV per atom above the hull. Here such atoms have moments and lie near enough to bond, so those moments, the structure and any gap may be false, and the crystal may seem more stable than it is."]}, "run_times": {"this_property": ["r²SCAN+U relaxation in a fixed cell, 6 runs (24 atoms, 144 k-points, spin-polarised): from 18 s (1 step) to 54 s (4 steps) on 16 vCPUs (AMD EPYC), summing to 3.5 min.", "r²SCAN+U single point with band energies, 3 runs (24 atoms, 144 k-points, bands at 36 k-points, spin-polarised): 25 to 52 s each on 16 vCPUs, summing to 1.8 min.", "Together these used 84 vCPU-minutes."]}}